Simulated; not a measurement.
{"formula": "TlTmIn2Cl6", "space_group": "R-3", "property": "relaxed structure and formation energy", "method": {"name": "r²SCAN+rVV10", "program": "our DFT code"}, "notes": ["A learned potential took the relaxation's first steps, and DFT finished it. No distortion of lower symmetry was looked for, except any that an order of spins or orbitals brings, so the crystal may be unstable against one.", "The values with spin–orbit coupling rest on a further run, with no atom moved. All the others leave it out. In our tests on six compounds, our DFT code and VASP differed by 0.01 eV per atom on average in the coupling's effect on the formation energy.", "The hull is built from a list of measured and predicted phases of these elements, in the same method. Most of those were relaxed by a learned potential and then loosely by DFT, which in a few left the potential's cell as it was.", "Our list of phases has no other structure of this formula, so none was compared.", "Tm is calculated as trivalent, with its 4f electrons held in the core, so their moment and levels are left out. Its PAW file is pslibrary's, regenerated with an added f projector that was set by agreement with VASP.", "Holding 4f in the core leaves false steps in formation energy from one lanthanide to the next. The energy above the hull mostly cancels these steps. A frozen 4f shell overstates the lanthanides' contraction. In our r²SCAN tests against measured cells, insulators' volumes were typically 2% too large with Pr or Nd and 1 to 2% too small with Dy to Tm, against 0.5% too large with Y, La or Lu. Tm's empty 4f level may really lie below the conduction band, and narrow the gap.", "The gap in r²SCAN+rVV10 is usually too narrow, unless a real 4f level lies inside it.", "Its values with spin–orbit coupling are our DFT code's without it, plus the changes that VASP finds in r²SCAN, since our DFT code can't add it with our PAW files that hold 4f electrons in the core."], "caution": "Some of these results are doubtful; see the notes after them.", "structure": {"cell": {"a": 8.135, "c": 16.157}, "sites": [["Tl", "3a", 0, 0, 0], ["Tm", "3b", 0, 0, 0.5], ["In", "6c", 0, 0, 0.2612], ["Cl", "18f", 0.0311, 0.2687, 0.5954]], "relaxed_in": "r²SCAN+rVV10", "before_relaxation": {"source": "a calculated one from the Alexandria database", "space_group": "R3", "cell": {"a": 7.802, "c": 19.716}, "sites": [["Tl", "3a", 0, 0, 0], ["Tm", "3a", 0, 0, 0.4898], ["In", "3a", 0, 0, 0.2829], ["In", "3a", 0, 0, 0.7914], ["Cl", "9b", 0.0287, 0.4122, 0.2261], ["Cl", "9b", 0.0798, 0.6865, 0.072]]}}, "values": {"formation_energy_eV_per_atom": -1.712, "energy_above_hull_meV_per_atom": 32, "band_gap_eV": 3.14, "gap_is_direct": false, "least_direct_gap_eV": 3.16, "density_g_per_cm3": 4.39, "volume_Å3_per_atom": 30.86, "magnetic_order_without_4f_moments": "none", "formation_energy_with_spin_orbit_eV_per_atom": -1.692, "band_gap_with_spin_orbit_eV": 3.07, "least_direct_gap_with_spin_orbit_eV": 3.09, "dimensions_of_bonding": 3, "is_polar": false, "nearest_neighbours_Å": {"Tm–Cl": 2.58, "In–Cl": 3.11, "Tl–Cl": 3.15}, "neighbours": {"Tl": "6 Cl at 3.15 Å", "Tm": "6 Cl at 2.58 Å [TmCl₆ octahedron]", "In": "6 Cl (3 at 3.11 and 3 at 3.26 Å)", "Cl": "1 Tm at 2.58 Å, 2 In at 3.11 and 3.26 Å and 1 Tl at 3.15 Å"}, "shortest_distances_of_other_pairs_Å": {"Tm–In": 3.86}, "lowest_mixture_of_other_formulas": [{"formula": "TmIn2Cl5", "space_group": "Pnma", "share_of_atoms": 0.64, "formation_energy_eV_per_atom": -1.872, "structure_is_by_analogy": true}, {"formula": "Tl3TmCl6", "space_group": "P2_1/c", "share_of_atoms": 0.2, "formation_energy_eV_per_atom": -1.829, "structure_is_from": "OQMD"}, {"formula": "Tl3InCl6", "space_group": "P4_2/m", "share_of_atoms": 0.133, "formation_energy_eV_per_atom": -1.358, "structure_is_by_analogy": true}, {"formula": "In", "share_of_atoms": 0.027}], "energy_above_that_mixture_meV_per_atom": 32}, "notes_on_the_results": {"notes": ["The crystal's relaxation moved far from the starting structure.", "The crystal's relaxation began in space group R3 with 10 atoms in the primitive cell, and ended within 0.03 Å of the higher symmetry of space group R-3.", "Through its 6 Cl, Tl shares edges with 6 In, and corners with 6 Tm. Through its 6 Cl, Tm shares faces with 2 In, and corners with 6 Tl and 6 In. Through its 6 Cl, In shares a face with 1 Tm, edges with 3 Tl and 3 In, and corners with 3 Tm.", "The formation energy is relative to hcp Tl, hcp Tm (taken without spin, though weak 5d moments would lower that metal by about 25 meV per atom in r²SCAN with 4f frozen), fcc In and Cl₂ molecules.", "No moments survive from a start with parallel spins.", "The band gap is indirect, from a point near k = (0, 0, 1) to the zone-boundary point k = (0, 0, 1.5). At their nearest, the two edges' k-points lie 0.19 Å⁻¹ apart. The least direct gap lies at the zone-boundary point k = (0, 0, 1.5). Here k is in the reciprocal axes of the conventional cell.", "In VASP's r²SCAN, the gap with spin–orbit coupling is 3.12 eV, against 3.20 eV without it."], "on_the_method": {"known_error": "On compounds with a large volume per atom in our tests, it missed measured formation enthalpies by 0.06 eV per atom and volumes by 1.7% on average. Its competing phases and elements may have used any of our builds. Put on one zero, their energies agreed within 0.13 meV per atom in nine of ten, but about one magnetic run in fifty ended in another state."}}, "run_times": {"relaxation_and_ground_state": ["The learned potential PET-OMat, first guess at the structure, which DFT may not use (10 atoms): 7 s on 4 vCPUs (Intel Xeon).", "Our DFT code, r²SCAN+rVV10 single point (10 atoms, 3×3×3 k-mesh, spin-polarised): 10 s on 4 vCPUs (AMD EPYC).", "Our DFT code, r²SCAN+rVV10 relaxation (10 atoms, 3×3×3 k-mesh, 12 steps): 18 s on 4 vCPUs (AMD EPYC).", "Our DFT code, r²SCAN+rVV10 relaxation, 2 runs (10 atoms, 2 steps): 4 s (50 k-points) and 6 s (162 k-points) on 16 vCPUs (AMD EPYC).", "Our DFT code, r²SCAN+rVV10 single point with band energies (10 atoms, 50 k-points, bands at 47 k-points): 8 s on 16 vCPUs (Intel Xeon).", "Our DFT code, r²SCAN+rVV10 single point with band energies (10 atoms, 50 k-points, bands at 10 k-points): 5 s on 4 vCPUs (AMD EPYC)."]}}